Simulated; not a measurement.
{"material": "amorphous Ni₄₄Au₃₁B₁₈P₇", "nominal_atomic_percent": {"Au": 31.0, "B": 18.0, "Ni": 44.0, "P": 7.0}, "how_its_cells_were_made": "The learned potential PET-MAD-S 1.6 cooled 6 melts of about 100 atoms (starting temperature 3500 to 3900 K) at 97 to 110 K/ps, with its pressure corrected to DFT's, to 45% of their starting temperature, and then to 300 K in a few ps. VASP, in r²SCAN at one k-point, without spin, then relaxed each glass's atoms and volume at 0 K. So fast a quench leaves more disorder than a real glass has, and the composition may really crystallise or unmix.", "cell": "Number 3 of 6. One cell's values scatter about the glass's.", "atoms_in_the_cell": {"Au": 31, "B": 18, "Ni": 44, "P": 7}, "structure": {"method": "A learned potential's quench, relaxed in r²SCAN by VASP.", "cubic_cell_side_angstrom": 10.785, "positions_angstrom": {"Au": [[5.38, 3.03, 7.79], [4.9, 5.57, 6.83], [10.39, 7.87, 7.25], [6.65, 7.93, 6.52], [6.62, 4.35, 2.66], [7.33, 1.86, 4.09], [3.68, 5.49, 1.05], [3.9, 7.91, 5.5], [6.03, 7.85, 3.64], [4.32, 5.29, 4.07], [7.79, 10.01, 2.9], [1.57, 5.31, 2.69], [9.3, 4.17, 3.68], [4.11, 10.74, 6.37], [7.0, 5.57, 5.03], [5.71, 7.3, 0.75], [5.45, 10.07, 1.21], [0.88, 8.69, 1.96], [8.67, 9.93, 6.53], [1.26, 7.45, 4.85], [4.29, 8.39, 8.26], [3.14, 8.13, 10.75], [2.12, 6.3, 7.26], [0.15, 4.27, 8.56], [3.34, 7.73, 2.76], [8.2, 3.52, 6.42], [8.46, 6.01, 7.37], [4.42, 10.18, 3.72], [5.11, 1.92, 2.47], [4.83, 2.39, 5.22], [10.14, 9.29, 4.24]], "B": [[5.58, 4.89, 9.01], [0.84, 0.94, 4.07], [9.23, 0.5, 1.65], [4.8, 3.1, 0.68], [8.96, 1.33, 5.64], [10.78, 1.41, 9.29], [6.35, 0.41, 10.43], [1.83, 0.23, 6.73], [3.43, 1.97, 8.83], [1.1, 3.49, 6.59], [10.71, 2.78, 10.52], [2.28, 4.94, 9.3], [9.49, 0.14, 9.33], [10.21, 10.0, 0.8], [2.24, 1.12, 1.01], [0.94, 2.49, 1.17], [7.61, 2.39, 8.33], [0.08, 5.61, 4.34]], "Ni": [[3.94, 6.01, 9.21], [9.29, 8.16, 1.08], [0.02, 0.41, 5.83], [1.77, 2.07, 10.09], [9.68, 1.1, 3.69], [0.79, 2.8, 3.18], [10.21, 6.58, 2.69], [1.91, 4.55, 5.16], [2.05, 1.96, 5.45], [2.6, 1.12, 3.1], [9.3, 6.83, 4.91], [5.07, 0.6, 8.77], [9.33, 6.54, 9.65], [7.42, 1.35, 1.34], [9.69, 2.49, 1.54], [6.47, 6.68, 9.04], [1.98, 9.03, 7.05], [10.05, 8.97, 9.74], [9.54, 4.38, 10.75], [0.49, 0.55, 1.97], [9.39, 1.58, 7.65], [7.56, 4.26, 9.07], [2.0, 10.19, 4.81], [8.91, 2.04, 10.02], [7.01, 1.24, 6.6], [1.24, 4.44, 0.18], [2.91, 10.18, 1.46], [5.94, 4.68, 0.16], [2.69, 0.12, 8.63], [1.13, 6.65, 9.68], [2.88, 3.05, 1.58], [2.77, 3.75, 7.68], [1.07, 10.55, 10.52], [8.02, 6.07, 1.22], [6.29, 9.3, 9.58], [3.8, 3.68, 9.88], [8.29, 10.22, 0.09], [7.55, 0.45, 8.82], [4.04, 1.35, 0.04], [10.61, 5.13, 6.19], [10.49, 2.74, 5.44], [1.22, 1.89, 7.73], [0.28, 10.5, 8.17], [6.32, 2.36, 10.15]], "P": [[7.74, 3.5, 0.66], [1.42, 8.8, 9.14], [10.59, 6.19, 0.62], [7.84, 7.96, 10.26], [6.28, 10.09, 7.43], [8.3, 7.51, 3.0], [2.96, 3.2, 3.81]]}}, "density": {"method": "The volume that VASP's r²SCAN gave after the learned potential's quench.", "known_error": "Against 31 measured amorphous metals it was 3% high on average, and its root-mean-square error in a change was 9%.", "g_per_cm3": 12.0}, "resistivity": {"method": "Calculated by the Kubo–Greenwood formula, in r²SCAN without spin, by our plane-wave PAW DFT code, at 500 eV on a shifted 3×3×3 mesh. The formula's delta function is broadened to a half-width of 0.1 eV at 1/e of its height. The conductivity is averaged over the axes. The structure is VASP's relaxed one, with no thermal motion, so the temperature enters only by the Fermi function. Spin–orbit coupling, localisation beyond the cell, and a real sample's impurities, voids and surfaces are left out.", "known_error": "It narrowly missed our bar on 93 measured amorphous metals with under 40% of Mn, Fe and Co. It was about 10% low on average, and the root-mean-square error of the logarithm was 26% (32% among films), against 53% for one constant. By a split made afterwards, the 71 that are based on transition metals give 21% against 28%, with 83% of clearly different pairs in the right order, where our bar is 85%. All ten that measure over 300 µΩ cm came out at 0.4 to 0.7 of that. Only one of the 93 held nitrogen, and none was a boride or phosphide of an early transition metal.", "cautions": ["Some of these results are doubtful; see the notes after them."], "at_300_k_microohm_cm": 138.0, "at_other_broadenings_microohm_cm": {"0.05 eV": 143.0, "0.2 eV": 134.0, "0.4 eV": 139.0}, "notes_on_the_results": {"cautions": ["In this cell, the program found no broadening at which the conductivity is level at 300 K.", "Among the checked alloys that were calculated at 100 to 200 µΩ cm, one constant did as well as this method (22%), so a small difference from another such alloy may not be real."]}}, "density_of_states": {"method": "Our sums over the same levels, in r²SCAN without spin, by our plane-wave PAW DFT code, each broadened by exp(−x²/s²) with s = 0.15 eV, and counting both spins.", "known_error": "It wasn't checked against measurements. A measured Sommerfeld coefficient is larger than the bare one, by the electrons' coupling to vibrations and spins.", "at_the_fermi_level_per_ev_and_atom": 0.4}, "run_times": ["r²SCAN ground state and Kubo–Greenwood sums in our DFT code (100 atoms): 223 s on 16 vCPUs (AMD EPYC)."]}